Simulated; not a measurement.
{"formula": "RuBr4", "space_group": "Cmmm", "property": "magnetic ground state among collinear orders", "method": {"name": "r²SCAN+rVV10", "program": "dft", "known_error": "On insulators without a U in our tests, it told rightly whether a magnet has a net moment or is an antiferromagnet in 124 of 135, missed measured ordered moments by 0.4 μB on average, and gave an order to 9 of 22 that really have none. Its competing phases and elements may have used any of our builds. Put on one zero, their energies agreed within 0.13 meV per atom in nine of ten, but about one magnetic run in fifty ended in another state."}, "notes": ["The moments are spins alone, and a site's is that within a sphere whose radius is about 0.4 of its atom's shortest bond. That holds only a third to three quarters of a 4d or 5d ion's spin.", "A label such as Br1 counts that element's sites, in the structure's order.", "Without a U, the gap in r²SCAN+rVV10 of a compound with moments on an open d shell can be several times too narrow."], "caution": "Some of these results are doubtful; see the notes after them.", "values": {"magnetic_order": "antiferromagnetic", "kind_of_order_is_decided_in_this_method": true, "net_moment_μB_per_formula_unit": 0.0, "site_moments_μB": {"Ru": [1.21, -1.21], "Br1": [0.15, -0.15]}, "list_of_orders": [{"order": "the ground state's order (spins opposed in half of the Ru–Ru pairs at 3.73 Å and all at 6.07 Å)", "energy_meV_per_magnetic_atom": -16.9}, {"order": "spins opposed in none of the Ru–Ru pairs at 3.73 Å and all at 6.07 Å", "energy_meV_per_magnetic_atom": -10.7}, {"order": "spins opposed in all of the Ru–Ru pairs at 3.73 Å and all at 6.07 Å", "energy_meV_per_magnetic_atom": -10.5}, {"order": "spins opposed in all of the Ru–Ru pairs at 3.73 Å and half at 6.07 Å", "energy_meV_per_magnetic_atom": -10.2}, {"order": "parallel spins", "energy_meV_per_magnetic_atom": 0}]}, "structure": {"cell": {"a": 8.333, "b": 8.822, "c": 3.721}, "sites": [["Ru", "2a", 0, 0, 0], ["Br", "4g", 0.2894, 0, 0], ["Br", "4j", 0, 0.1928, 0.5]], "relaxed_in": "r²SCAN+rVV10", "starting_structure": "a calculated one, made by putting other elements into a structure from the Materials Project or the Crystallography Open Database and relaxing it with the learned potential PET-OMat"}, "ground_state": {"method": "r²SCAN+rVV10", "program": "dft", "energy_above_hull_meV_per_atom": 0}, "notes_on_the_results": {"notes": ["By their coarse meshes of k-points, the list's energies can be several meV off.", "Spins are opposed in half of the Ru–Ru pairs at 3.72 Å.", "This is the lowest state found from 13 collinear starts. The list's distances and energies, per Ru, are from rougher runs with fewer k-points, on the structure relaxed from parallel spins. With the two compared states relaxed and with the full k-points, this state lies 17.6 meV per Ru below parallel spins. The list leaves out further states, from −8.0 up.", "In its magnetic order, a distortion shifts atoms by up to 0.01 Å, which is averaged out in the structure that is given.", "The ground state leaves out spin–orbit coupling, which is strong on Ru, and can change or remove the moments, and with them the order and any gap."]}}